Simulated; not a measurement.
{"formula": "BaNiSi", "space_group": "P4/nmm", "property": "electric field gradients and quadrupole couplings", "method": {"name": "r²SCAN+rVV10", "program": "our DFT code", "known_error": "In our tests on 74 crystals, 83 quadrupole couplings of various elements lay typically 10% from the measured ones, and within 25% four times in five, though small ones can be far off."}, "notes": ["The gradients are for atoms at rest. Vzz is the tensor's principal value of largest size. A coupling is the size of eQVzz/h, for the isotope's tabulated quadrupole moment Q (Stone, IAEA, INDC(NDS)-0833, 2021).", "The gradient at Ni is less sure than the known error says. In our repeats of gradients over 0.3 × 10²¹ V/m² that passed our other checks, our DFT code's and VASP's sizes differed by over a quarter at 17 of 48 sites of Ni and 12 of 44 of Ir, against 4% of all others."], "caution": "Some of these results are doubtful; see the notes after them.", "structure": {"origin_choice": 2, "cell": {"a": 4.012, "c": 9.881}, "sites": [["Ba", "2c", 0.25, 0.25, 0.2861], ["Ni", "2a", 0.75, 0.25, 0], ["Si", "2c", 0.25, 0.25, 0.8919]], "relaxed_in": "r²SCAN+rVV10", "starting_structure": "a calculated one from the Open Quantum Materials Database"}, "values": {"sites": {"Ba": {"Vzz_1e21_V_per_m2": -10.2, "asymmetry": 0.0, "Vzz_axis": "along c", "isotope": "137Ba", "quadrupole_coupling_size_MHz": 58.1, "highest_NQR_line_MHz": 29.1}, "Ni": {"Vzz_1e21_V_per_m2": -0.51, "asymmetry": 0.0, "isotope": "61Ni", "quadrupole_coupling_size_MHz": 1.98, "highest_NQR_line_MHz": 0.991}, "Si": {"Vzz_1e21_V_per_m2": 1.44, "asymmetry": 0.0}}}, "ground_state": {"method": "r²SCAN+rVV10", "program": "our DFT code", "energy_above_hull_meV_per_atom": 22, "magnetic_order": "none"}, "notes_on_the_results": {"notes": ["At Ni and Si, a coarser mesh of k-points may change the gradient by up to a quarter, or by 0.04 × 10²¹ V/m² where it is small.", "The remaining notes are on the crystal's structure and ground state.", "The crystal lies 22 meV per atom above another structure of this formula, one from our own calculations in space group C2/m."]}, "run_times": {"this_property": ["Our DFT code, r²SCAN+rVV10 single point with electric field gradients (6 atoms, 2,400 k-points): 8 s on 16 vCPUs (AMD EPYC).", "Our DFT code, r²SCAN+rVV10 single point with electric field gradients (6 atoms, 1,152 k-points): 44 s on 4 vCPUs (Intel Xeon).", "Together these used 5.1 vCPU-minutes."]}}